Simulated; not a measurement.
{"formula": "Ca2SnO4", "space_group": "Cmce", "property": "infrared spectrum", "method": {"name": "r²SCAN, from the harmonic vibrations at Γ and the Born charges", "program": "dft", "known_error": "In our tests of r²SCAN on 200 measured infrared and Raman lines of 41 crystals, half of the frequencies were within 1.6% and nine in ten within 7%, soft ones worst, but no intensity was compared with a measurement."}, "notes": ["By symmetry, the optical modes are 5Ag + 4B1g + 3B2g + 6B3g, seen in Raman spectra alone; 7B1u + 6B2u + 4B3u, seen in infrared spectra alone; and 4Au, seen in neither.", "Only a few kinds of bond are examined in naming a mode's motion, so it may also stretch others.", "The lines are at their harmonic, transverse frequencies, and a negative one is imaginary. Stability away from Γ wasn't calculated. Intensities are areas, averaged over directions and for a mole of the formula as it's written. A relative one has the largest as 100, and is null where symmetry forbids the line. Brackets give the direction of the field that is absorbed. Only the main shares of the kinetic energy are given.", "The values leave out spin–orbit coupling.", "The remaining notes are on the crystal's structure and ground state.", "The gap in r²SCAN is typically 20 to 30% too narrow, by our tests."], "caution": "Some of these results are doubtful; see the notes after them.", "structure": {"cell": {"a": 5.608, "b": 11.781, "c": 5.741}, "sites": [["Ca", "8f", 0, 0.1518, 0.4886], ["Sn", "4a", 0, 0, 0], ["O", "8e", 0.25, 0.4616, 0.25], ["O", "8f", 0, 0.1674, 0.0916]], "relaxed_in": "r²SCAN", "starting_structure": "a guess, made by putting other elements into another crystal's structure, and relaxing or resizing it with learned potentials"}, "values": {"infrared_active_lines": 17, "strongest_line_cm-1": null, "as_calculated_for_the_unstable_structure": {"strongest_line_cm-1": 592, "its_intensity_km_per_mol": 728, "total_intensity_km_per_mol": 4938, "highest_polar_longitudinal_frequency_cm-1": 745, "lines": [{"frequency_cm-1": -129, "symmetry": "B1g", "relative_intensity": null, "raman_active": true, "kinetic_energy": "O 62%, Ca 38%"}, {"frequency_cm-1": -92, "symmetry": "B3u (∥ a)", "relative_intensity": 82, "raman_active": false, "kinetic_energy": "O 62%, Ca 37%"}, {"frequency_cm-1": -44, "symmetry": "B2g", "relative_intensity": null, "raman_active": true, "kinetic_energy": "O 55%, Ca 45%"}, {"frequency_cm-1": -32, "symmetry": "Au", "relative_intensity": null, "raman_active": false, "kinetic_energy": "Ca 80%"}, {"frequency_cm-1": 142, "symmetry": "B1u (∥ c)", "relative_intensity": 4, "raman_active": false, "kinetic_energy": "Ca 46%, Sn 38%, O 16%"}, {"frequency_cm-1": 149, "symmetry": "Ag", "relative_intensity": null, "raman_active": true, "kinetic_energy": "Ca 56%, O 44%"}, {"frequency_cm-1": 164, "symmetry": "B1g", "relative_intensity": null, "raman_active": true, "kinetic_energy": "O 80%, Ca 20%"}, {"frequency_cm-1": 177, "symmetry": "Au", "relative_intensity": null, "raman_active": false, "kinetic_energy": "O 65%, Sn 34%"}, {"frequency_cm-1": 190, "symmetry": "B2u (∥ b)", "relative_intensity": 17, "raman_active": false, "kinetic_energy": "Sn 46%, Ca 41%"}, {"frequency_cm-1": 198, "symmetry": "B1u (∥ c)", "relative_intensity": 3, "raman_active": false, "kinetic_energy": "Sn 47%, Ca 45%"}, {"frequency_cm-1": 205, "symmetry": "B3u (∥ a)", "relative_intensity": 0, "raman_active": false, "kinetic_energy": "O 39%, Ca 33%, Sn 29%"}, {"frequency_cm-1": 209, "symmetry": "B3g", "relative_intensity": null, "raman_active": true, "kinetic_energy": "Ca 90%"}, {"frequency_cm-1": 224, "symmetry": "B2g", "relative_intensity": null, "raman_active": true, "kinetic_energy": "O 53%, Ca 47%"}, {"frequency_cm-1": 229, "symmetry": "B1g", "relative_intensity": null, "raman_active": true, "kinetic_energy": "O 58%, Ca 42%"}, {"frequency_cm-1": 231, "symmetry": "B2u (∥ b)", "relative_intensity": 29, "raman_active": false, "kinetic_energy": "Ca 60%, Sn 27%"}, {"frequency_cm-1": 247, "symmetry": "B3g", "relative_intensity": null, "raman_active": true, "kinetic_energy": "Ca 96%"}, {"frequency_cm-1": 254, "symmetry": "Ag", "relative_intensity": null, "raman_active": true, "kinetic_energy": "Ca 69%, O 31%"}, {"frequency_cm-1": 256, "symmetry": "B1u (∥ c)", "relative_intensity": 0, "raman_active": false, "kinetic_energy": "Ca 47%, Sn 46%"}, {"frequency_cm-1": 264, "symmetry": "B3u (∥ a)", "relative_intensity": 68, "raman_active": false, "kinetic_energy": "O 80%, Sn 20%"}, {"frequency_cm-1": 306, "symmetry": "Au", "relative_intensity": null, "raman_active": false, "kinetic_energy": "O 86%"}, {"frequency_cm-1": 307, "symmetry": "B1u (∥ c)", "relative_intensity": 92, "raman_active": false, "kinetic_energy": "O 77%"}, {"frequency_cm-1": 324, "symmetry": "B2u (∥ b)", "relative_intensity": 5, "raman_active": false, "kinetic_energy": "Ca 59%, Sn 28%"}, {"frequency_cm-1": 332, "symmetry": "Ag", "relative_intensity": null, "raman_active": true, "kinetic_energy": "Ca 71%, O 29%"}, {"frequency_cm-1": 339, "symmetry": "Au", "relative_intensity": null, "raman_active": false, "kinetic_energy": "Sn 49%, O 34%, Ca 17%"}, {"frequency_cm-1": 363, "symmetry": "B3g", "relative_intensity": null, "raman_active": true, "kinetic_energy": "O 90%"}, {"frequency_cm-1": 364, "symmetry": "B1u (∥ c)", "relative_intensity": 91, "raman_active": false, "kinetic_energy": "O 82%, Ca 16%"}, {"frequency_cm-1": 370, "symmetry": "B2u (∥ b)", "relative_intensity": 75, "raman_active": false, "kinetic_energy": "O 60%, Sn 40%"}, {"frequency_cm-1": 377, "symmetry": "B2g", "relative_intensity": null, "raman_active": true, "kinetic_energy": "O 92%"}, {"frequency_cm-1": 410, "symmetry": "Ag", "relative_intensity": null, "raman_active": true, "kinetic_energy": "O 97%"}, {"frequency_cm-1": 428, "symmetry": "B2u (∥ b)", "relative_intensity": 0, "raman_active": false, "kinetic_energy": "O 84%"}, {"frequency_cm-1": 434, "symmetry": "B3g", "relative_intensity": null, "raman_active": true, "kinetic_energy": "O 100%"}, {"frequency_cm-1": 528, "symmetry": "B3g", "relative_intensity": null, "raman_active": true, "kinetic_energy": "O 96%", "motion": "stretches Sn–O"}, {"frequency_cm-1": 554, "symmetry": "B1g", "relative_intensity": null, "raman_active": true, "kinetic_energy": "O 100%", "motion": "stretches Sn–O"}, {"frequency_cm-1": 580, "symmetry": "B1u (∥ c)", "relative_intensity": 2, "raman_active": false, "kinetic_energy": "O 91%", "motion": "stretches Sn–O"}, {"frequency_cm-1": 592, "symmetry": "B2u (∥ b)", "relative_intensity": 100, "raman_active": false, "kinetic_energy": "O 93%", "motion": "stretches Sn–O"}, {"frequency_cm-1": 601, "symmetry": "Ag", "relative_intensity": null, "raman_active": true, "kinetic_energy": "O 100%", "motion": "stretches Sn–O"}, {"frequency_cm-1": 637, "symmetry": "B3u (∥ a)", "relative_intensity": 63, "raman_active": false, "kinetic_energy": "O 95%", "motion": "stretches Sn–O"}, {"frequency_cm-1": 678, "symmetry": "B1u (∥ c)", "relative_intensity": 48, "raman_active": false, "kinetic_energy": "O 95%", "motion": "stretches Sn–O"}, {"frequency_cm-1": 753, "symmetry": "B3g", "relative_intensity": null, "raman_active": true, "kinetic_energy": "O 100%", "motion": "stretches Sn–O"}]}}, "ground_state": {"method": "r²SCAN", "program": "dft", "energy_above_hull_meV_per_atom": 79, "magnetic_order": "none"}, "notes_on_the_results": {"notes": ["The second strongest line, at 307 cm⁻¹, is 92% as strong as the strongest, so a small error could make them change places. No line or strength counts as a value, since the structure is unstable.", "The Born charges, as means over directions and each element's atoms, are 2.38 for Ca, 4.02 for Sn and −2.20 for O. A line's dipole needn't follow from the mean Born charges, since their principal values run from −3.05 to −1.69 for O.", "An imaginary frequency means that in r²SCAN the crystal would distort along that vibration. Moving the atoms along the vibration at 129i cm⁻¹ would lower the space group to P2_1/c.", "The remaining notes are on the crystal's structure and ground state.", "The crystal lies 79 meV per atom above another structure of this formula, a measured one (COD 1529022) in space group Pbam."]}, "run_times": {"this_property": ["r²SCAN DFPT Γ-point phonons, permittivity and Born charges with their ground state (14 atoms, 48 k-points, further k-points of its own for the field's response): 24 s on 16 vCPUs (AMD EPYC)."]}}